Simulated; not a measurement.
{"formula": "Ti8Nb2CrSb5", "space_group": "I422", "property": "electric field gradients and quadrupole couplings", "method": {"name": "r²SCAN", "program": "dft", "known_error": "In our tests on 74 crystals, none a known magnet or with a U, 83 quadrupole couplings lay typically 10% from the measured ones, but small ones can be far off, and in four salts with nearly degenerate d orbitals Fe's Mössbauer splittings were mostly 1.6 to 3 times too large."}, "notes": ["The gradients are for atoms at rest. Vzz is the tensor's principal value of largest size. A coupling is the size of eQVzz/h, for the isotope's tabulated quadrupole moment Q (Stone, IAEA, INDC(NDS)-0833, 2021). A site's number counts its element's sites in the structure's order.", "Spin–orbit coupling is left out, which can move the gradients at and beside Sb. In our tests it moved some heavy elements' by next to nothing, and Bi's in Bi₂Se₃ by over half.", "The gradients are those of the magnetic state, whose order, uneven filling of the orbitals or slight distortion can give a site a gradient or an asymmetry that the structure's symmetry forbids. Where it makes a site's atoms differ, the largest is given. An NQR line leaves out the hyperfine field of that order, which would split it.", "The remaining notes are on the crystal's structure and ground state.", "r²SCAN puts the magnetic metals Cr, Fe and Co too low in energy beside many of their compounds, so one that has been made can seem unstable, most of all where that element is among its competing phases.", "r²SCAN can give a metal moments that are too large, or that the real one lacks, and can choose the wrong order."], "caution": "Some of these results are doubtful; see the notes after them.", "values": {"sites": {"Ti": {"Vzz_1e21_V_per_m2": -2.41, "asymmetry": 0.1, "isotope": "49Ti", "quadrupole_coupling_size_MHz": 14.4, "highest_NQR_line_MHz": 3.08}, "Nb": {"Vzz_1e21_V_per_m2": -4.44, "asymmetry": 0.3, "isotope": "93Nb", "quadrupole_coupling_size_MHz": 34.3, "highest_NQR_line_MHz": 5.68}, "Cr": {"Vzz_1e21_V_per_m2": 2.17, "asymmetry": 0.0, "isotope": "53Cr", "quadrupole_coupling_size_MHz": 7.88, "highest_NQR_line_MHz": 3.94}, "Sb1": {"Vzz_1e21_V_per_m2": -3.04, "asymmetry": 0.0, "Vzz_axis": "along c (towards a neighbouring Cr)", "isotope": "121Sb", "quadrupole_coupling_size_MHz": 39.8, "highest_NQR_line_MHz": 12.0}, "Sb2": {"Vzz_1e21_V_per_m2": 14.9, "asymmetry": 0.45, "Vzz_axis": "at 85° to its shortest bond (to Ti)", "isotope": "121Sb", "quadrupole_coupling_size_MHz": 196, "highest_NQR_line_MHz": 56.6}}}, "structure": {"cell": {"a": 10.499, "c": 5.326}, "sites": [["Ti", "16k", 0.0725, 0.2207, 0.7623], ["Nb", "4c", 0, 0.5, 0], ["Cr", "2a", 0, 0, 0], ["Sb", "2b", 0, 0, 0.5], ["Sb", "8j", 0.3324, 0.8324, 0.25]], "relaxed_in": "r²SCAN", "starting_structure": "a calculated one, made by putting other elements into a structure from the Materials Project or the Crystallography Open Database and relaxing it with the learned potential PET-OMat"}, "ground_state": {"method": "r²SCAN", "program": "dft", "energy_above_hull_meV_per_atom": 49, "magnetic_order": "antiferromagnetic"}, "notes_on_the_results": {"notes": ["By Löwdin's projections, Sb1's p orbital along the axis of Vzz holds 1.28 electrons, and the two across it 1.30 each on average; Sb2's p orbital along the axis of Vzz holds 1.22 electrons, and the two across it 1.29 each on average. These counts move charge from anions to cations, so they compare only between sites with like neighbours, and to about 0.03 electron. In our tests an imbalance of under 0.2 electron followed the gradient poorly.", "At Ti, Nb and Cr, a coarser mesh of k-points may change the gradient by up to a quarter, or by 0.04 × 10²¹ V/m² where it is small."]}, "run_times": {"this_property": ["r²SCAN single point with electric field gradients, 2 runs (32 atoms, spin-polarised): 1.9 min (90 k-points) and 4.3 min (180 k-points) on 16 vCPUs (AMD EPYC).", "r²SCAN single point (32 atoms, 160 k-points, spin-polarised): 3.3 min on 16 vCPUs (AMD EPYC).", "Together these used 2.6 vCPU-hours."]}}